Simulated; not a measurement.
{"formula": "Mg3RhAg2", "space_group": "P4/mmm", "property": "relaxed structure and formation energy", "method": {"name": "r²SCAN", "program": "dft", "known_error": "On alloys and other crystals with few anions or none in our tests, it missed measured formation enthalpies by 0.05 eV per atom and volumes by 1.5% on average. Its competing phases and elements may have used one too. Put on one zero, their energies agreed within 0.13 meV per atom in nine of ten, but about one magnetic run in fifty ended in another state."}, "notes": ["A learned potential took the relaxation's first steps, and DFT finished it. No distortion of lower symmetry was looked for, except any that an order of spins or orbitals brings, so the crystal may be unstable against one.", "The hull is built from a list of measured and predicted phases of these elements, in the same method. Most of those were relaxed by a learned potential and then loosely by DFT, which in a few left the potential's cell as it was.", "In our tests the cohesive energies of 22 transition metals missed by 0.4 eV per atom on average, and a compound carries its elements' errors in proportion.", "The states at the Fermi level are averaged over about 0.1 eV.", "A label such as Mg1 counts that element's sites, in the structure's order.", "The formation energy is relative to hcp Mg, fcc Rh and fcc Ag.", "Our list of phases has no other structure of this formula, so none was compared."], "structure": {"cell": {"a": 3.173, "c": 10.07}, "sites": [["Mg", "1a", 0, 0, 0], ["Mg", "2g", 0, 0, 0.3551], ["Rh", "1d", 0.5, 0.5, 0.5], ["Ag", "2h", 0.5, 0.5, 0.1786]], "relaxed_in": "r²SCAN", "before_relaxation": {"source": "a calculated one from the Alexandria database", "space_group": "P4/mmm", "cell": {"a": 3.211, "c": 10.087}, "sites": [["Mg", "1a", 0, 0, 0], ["Mg", "2g", 0, 0, 0.3541], ["Rh", "1d", 0.5, 0.5, 0.5], ["Ag", "2h", 0.5, 0.5, 0.1765]]}}, "values": {"formation_energy_eV_per_atom": -0.324, "energy_above_hull_meV_per_atom": 1, "cohesive_energy_eV_per_atom": 3.04, "band_gap_eV": 0.0, "states_at_fermi_level_per_eV_per_atom": 0.28, "unenhanced_sommerfeld_coefficient_mJ_per_K2_per_mol_of_atoms": 0.66, "density_g_per_cm3": 6.41, "volume_Å3_per_atom": 16.9, "magnetic_order": "none", "dimensions_of_bonding": 3, "is_polar": false, "nearest_neighbours_Å": {"Mg–Rh": 2.68, "Mg–Ag": 2.86}, "neighbours": {"Mg1": "8 Ag at 2.88 Å and 4 Mg at 3.17 Å", "Mg2": "4 Rh at 2.68 Å, 4 Ag at 2.86 Å and 5 Mg (1 at 2.92 and 4 at 3.17 Å)", "Rh": "8 Mg at 2.68 Å, 4 Rh at 3.17 Å and 2 Ag at 3.24 Å", "Ag": "8 Mg (4 at 2.86 and 4 at 2.88 Å), 4 Ag at 3.17 Å and 1 Rh at 3.24 Å"}, "lowest_mixture_of_other_formulas": [{"formula": "Mg2RhAg", "space_group": "P4/mmm", "share_of_atoms": 0.667, "formation_energy_eV_per_atom": -0.382, "structure_is_from": "OQMD"}, {"formula": "MgAg", "space_group": "Pm-3m", "share_of_atoms": 0.333, "formation_energy_eV_per_atom": -0.211, "structure_is_from": "the Materials Project"}], "energy_above_that_mixture_meV_per_atom": 1}, "notes_on_the_results": {"notes": ["The relaxed crystal is itself among the listed phases, one from Alexandria.", "No lower state came from starting with parallel or opposed spins."]}, "run_times": {"relaxation_and_ground_state": ["The learned potential PET-MAD, first guess at the structure, which DFT may not use (6 atoms): 12 s on 4 vCPUs (AMD EPYC).", "r²SCAN single point, 12 runs: from 6 s (6 atoms, 384 k-points, light settings) to 37 s (12 atoms, 200 k-points, spin-polarised, light settings) on 4 vCPUs (AMD EPYC), summing to 2.6 min.", "r²SCAN relaxation (6 atoms, 384 k-points, 7 steps): 14 s on 4 vCPUs (AMD EPYC).", "r²SCAN single point with band energies (6 atoms, 432 k-points, bands at 207 k-points): 15 s on 4 vCPUs (AMD EPYC).", "Together these used 13 vCPU-minutes."]}}